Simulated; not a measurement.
{"defect": "a vacancy of O", "passivant": "2 F", "place": "0.4 Å into the amorphous SiO₂ from interface 1, amorphous InGaZnO₄ under amorphous SiO₂", "stack": "amorphous SiO₂ on amorphous InGaZnO₄ (model 2)", "series": ["the passivants of one O vacancy (at O241, a vacancy of O) in a stack of amorphous SiO₂ on amorphous InGaZnO₄ (model 2), by the passivant", "2 F at the O vacancy of amorphous SiO₂ in a stack of amorphous SiO₂ on amorphous InGaZnO₄ (model 2), by its depth at interface 1, amorphous InGaZnO₄ under amorphous SiO₂"], "model": "The clean cell has 245 atoms and is 11.0 × 11.0 Å in the plane. It repeats 14 Å of amorphous InGaZnO₄ and 13 Å of amorphous SiO₂, with no vacuum. The periodic stack has 14 Å of amorphous InGaZnO₄ and 13 Å of amorphous SiO₂, with two abrupt interfaces and no hydrogen. Both glasses were melted and quenched together, with walls to keep their cations from mixing, on the learned potential NEP89, and then annealed on the learned potential PET-MAD, while a restraint kept the layers from polarising along the normal. This one was chosen from 8 that r²SCAN relaxed, by their energies, gaps, built-in fields and odd coordinations. r²SCAN aged it by keeping whichever of 280 local disturbances lowered it, and relaxed its atoms and its period at a fixed area. It is one model of many possible local structures.", "method": "Plane-wave PAW DFT in our DFT code, with waves that fade out about a cutoff of 510 eV and end at 561, the one k-point (¼, ¼, ¼) and 0.01 eV of Gaussian smearing. The meta-GGA r²SCAN and the screened hybrid HSE06 each relaxed all the atoms, at a fixed lattice. The learned potential PET-MAD, which knows no charge, relaxed 46 starts of the bare defect and 56 with the passivant, and proposed their forms. Rough neutral single points, and then the relaxed states' orbitals, suggested which charges could be stable with the Fermi level between about -1.4 and 4.2 eV on HSE06's scale below. No charge past ±4 was tried, nor past ±2 in a cell that differs from the clean one only by an O atom or an added H. r²SCAN relaxed the likeliest forms, and any that were built by rule, with the charge +2, +1, 0, −1 or −2 when bare and 0 with the passivant. In each charge that the bare defect or the passivated one held, it also relaxed any new form among the lowest two that another learned potential found from those forms and 32 or more distortions. For the bare and the passivated defect that search had two rounds, whose starts and forms are counted together, repeats included. The second had more and other distortions, and handed up to twice as many forms to r²SCAN. HSE06 relaxed the lowest of them, and further starts. Each charge's lowest state was then solved again with a free spin and a search for lower electronic states. A charge counts only if it stays at the defect, and its periodic images are removed by this study's own solution of Komsa and Pasquarello's model for layered dielectrics. The single points are only of the charges that HSE06 holds. So small a cell can't show a shallow level. A layer's band edges are calculated apart, in the same functional on a k-mesh, and lined up by the potential at its inner atoms. They are the bulk material's, and lack a thin layer's confinement, though a monolayer's are those of the lone sheet. A crystal's have r²SCAN's shift from spin–orbit coupling, which nothing else has, and a glass's lie in the tails of its bands. No energy has vibrations or temperature.", "known_errors": "Against 10 measured activation energies of H₂'s reaction with dangling bonds and of the H's loss, with zero-point terms, HSE06 was 0.35 eV off on average (16% of their size). That missed our marks, but beat predicting no change between like cases. The others' mean misses were: HISS 0.36 eV (17%), r²SCAN 0.39 eV (18%). At the Si and Ge of a channel, its barriers counted from H₂ in the gas were on average 0.33 eV too low (21%), and its energies to free an H atom 0.48 eV too high (18%). Some of the measured barriers count from H₂ dissolved in the oxide, which could move that first error by 0.1 eV (6%) either way. Those are all in Si, SiGe, SiC or SiO₂, and no other material's, passivant's or step's energy was checked. r²SCAN's anharmonic X–H stretches were on average 2.6% from 12 measured ones, some of them on free surfaces. That failed our check, as it did no better between like cases than predicting no change. Against 10 measured levels of dangling bonds at Si and SiC under SiO₂, HSE06 was 0.58 eV off on average (28% of the gap). That failed our check, as it did no better between like cases than predicting no change. On Si its +1/0 levels were on average 0.31 eV too low (28%), and its 0/−1 levels 0.13 eV too high (12%). On SiC those of a C adatom over a second-layer C, which may not be the measured centre, were 2.01 eV too high (62%). Against 46 measured levels of main-group defects in bulk crystals, placed in the middle of such stacks' channels, HSE06 gave a value for 43, and was 0.13 eV off on average (7% of the gap). That missed our marks, but beat predicting no change between like cases. Against 24 measured levels of transition metals placed likewise, HSE06 was 0.18 eV off on average (13% of the gap). That passed our check. Against 9 measured levels in insulators, which are less surely assigned, HSE06 gave a value for 7, and was 0.54 eV off on average (8% of the insulator's calculated gap), mostly too low. That missed our marks, but beat predicting no change between like cases. Against 36 measured valence offsets at insulators, HSE06 was 0.73 eV off on average (36% of their size), mostly too low. That missed our marks, but beat predicting no change between like cases. HSE06's isotropic hyperfine couplings were a median of 22% from 9 measured ones. That missed our marks, but beat predicting no change between like cases. This stack's HSE06 barrier for holes from amorphous InGaZnO₄ into amorphous SiO₂, as a mean over its interfaces, is 0.48 eV (30%) under one laboratory's measurement. A 4×4 k-mesh moved r²SCAN's formation energies of seven defects by up to 0.03 eV (about 1%) in a stack on Si that is 12 Å wide, and a Si vacancy's by 0.18 eV (about 5%) in one of 11 Å. The search for forms had one round unless the method says two, and it can miss a lower one, above all in a glass. After one round, a harder search put some charge over 0.1 eV lower in r²SCAN in 18 of 70 random defects, by 0.55 eV on average (19% of those formation energies) and up to 1.3. After two, a third round did so in 8 of 50 others, by 0.47 eV on average (23% of those formation energies) and up to 1.0. A state with fewer than two unpaired electrons had our DFT code's light search for lower electronic states, and its standard one lowered none of 180 such states. In 139 defects, VASP's r²SCAN levels on the same structures differed by 0.02 eV on average (0.8% of the first layer's HSE06 gap). In 73 cases drawn at random, a wider search from another seed found a passivated form over 0.1 eV lower in r²SCAN for 21, by up to 3.44 eV (74% of its binding energy). In 69 cases, VASP's r²SCAN binding energy on the same structures differed by 0.03 eV on average (0.5%).", "notes": ["The lone interstitial: In HSE06's charge 0 it brings the new bond Si155–F246. In HSE06's charge −1 it brings the new bond Si150–F246.", "Bare: In HSE06 these atoms have left their sites in the clean stack, by up to 2.8 Å: in charge +2, +1 and 0, In28. The energies and levels of such a charge include that rearrangement.", "Bare: In HSE06's charge +2 the stack has rebonded well beyond the defect, and an atom over 5 Å away has moved by over 1 Å. Its energy and levels include that rearrangement.", "Bare: The defect may have further levels in its own layer's wider gap, since a charge whose orbital lies in the bands of amorphous InGaZnO₄ can't be kept on it here.", "With the passivant: No other charge was run, as no form had an orbital at the defect that could take one in that range. This cell can't show a shallow level.", "With the passivant: The defect may have further levels in its own layer's wider gap, since a charge whose orbital lies in the bands of amorphous InGaZnO₄ can't be kept on it here.", "With the passivant: In charge 0 it lies 1.5 Å into the amorphous SiO₂ from interface 1, amorphous InGaZnO₄ under amorphous SiO₂."], "conventions": "Edges, levels and orbitals count from each functional's own valence edge of amorphous InGaZnO₄, where that layer comes nearest to the bare defect, though a lone interstitial inside that layer counts from the edge at its own place. A built-in field makes that edge vary with depth, which moves any energy that changes the charge. A binding energy is what it takes to remove the passivant, and a reaction energy is negative where passivation gives energy off. An energy at an edge or at mid-gap has the Fermi level there in amorphous InGaZnO₄, and each defect in its lowest held charge. Atoms keep their numbers in the clean stack, added ones follow those, and z runs across the layers. Each near atom is at its periodic image nearest the defect, so a bond may cross the cell's edge. An IAO charge is an atom's charge in our DFT code's intrinsic atomic orbitals.", "band_edges_eV": {"HSE06": {"amorphous InGaZnO₄": {"valence": 0.0, "conduction": 2.62}, "amorphous SiO₂": {"valence": -1.45, "conduction": 6.02}}, "HISS": {"amorphous InGaZnO₄": {"valence": 0.0, "conduction": 3.55}, "amorphous SiO₂": {"valence": -1.61, "conduction": 6.93}}, "TASK": {"amorphous InGaZnO₄": {"valence": 0.0, "conduction": 2.47}, "amorphous SiO₂": {"valence": -1.68, "conduction": 6.82}}, "r²SCAN": {"amorphous InGaZnO₄": {"valence": 0.0, "conduction": 1.51}, "amorphous SiO₂": {"valence": -1.43, "conduction": 4.93}}}, "binding_energy_eV": {"against 2 free F atoms": {"with both in charge 0": {"HSE06": 9.43, "HISS": 9.77, "r²SCAN": 9.91}, "at the valence edge": {"HSE06": 6.33, "HISS": 5.55, "r²SCAN": 8.43}, "at mid-gap": {"HSE06": 8.95, "HISS": 9.1, "r²SCAN": 9.91}, "at the conduction edge": {"HSE06": 9.43, "HISS": 9.77, "r²SCAN": 9.91}}, "against 2 separate atoms of interstitial F, as found at one place 5.4 Å into the amorphous SiO₂": {"at mid-gap, where HSE06 gives that the charge 0": {"HSE06": 6.28, "r²SCAN": 6.61}, "at the conduction edge, where HSE06 gives that the charge −1": {"HSE06": 5.43, "r²SCAN": 5.93}}}, "reaction_energy_at_mid-gap_eV": {"exchanging atoms with F₂ molecules": {"HSE06": -7.4, "HISS": -7.81, "r²SCAN": -8.2}}, "effect on the gap of amorphous InGaZnO₄": {"bare, it has a deep level in the gap; with the passivant, it is neutral across the gap": ["HSE06", "HISS", "r²SCAN"]}, "lowest_held_charges_as_the_Fermi_level_rises_through_that_gap": {"bare": {"HSE06": ["+2", "0"], "HISS": ["+2", "0"], "TASK": ["+2", "0"], "r²SCAN": ["+2", "0"]}, "passivated": {"HSE06": ["0"], "HISS": ["0"], "r²SCAN": ["0"]}}, "charge_transition_levels_eV": {"bare": {"+1/0, which are never the lowest together in HSE06": {"HSE06": 1.39, "HISS": 1.96, "TASK": 0.63, "r²SCAN": 0.63}}, "passivated": "No deep level was found."}, "agreement_of_the_functionals": {"spread_of_the_binding_energy_at_mid-gap": "0.96 eV, or 11% of HSE06's binding energy", "all_give_the_reaction_with_the_elements_one_sign": true, "all_give_one_effect_on_the_gap": true}, "bare_at_mid-gap_in_HSE06": [{"charge": "+2", "net_spin_moment_mu_B": 0, "atoms": [{"atom": "Si144", "bonds_angstrom": {"O195": 1.543, "O243": 1.553, "O184": 1.556}, "bond_angles_degrees": [118.5, 119.8, 120.9], "iao_charge": 1.9, "iao_charge_in_the_clean_stack": 1.8}, {"atom": "In28", "bonds_angstrom": {"O120": 2.096, "O180": 2.138, "O134": 2.162, "O76": 2.192, "O204": 2.276, "O233": 2.279}, "iao_charge": 1.28, "iao_charge_in_the_clean_stack": 1.3}, {"atom": "In33", "bonds_angstrom": {"O106": 2.034, "O122": 2.064, "O78": 2.105, "O79": 2.126, "O186": 2.344}, "iao_charge": 1.28, "iao_charge_in_the_clean_stack": 1.25}, {"atom": "O113", "bonds_angstrom": {"Ga6": 1.819, "Ga17": 1.839, "Zn58": 1.991}, "bond_angles_degrees": [96.8, 126.1, 134.9], "iao_charge": -0.94, "iao_charge_in_the_clean_stack": -0.85}, {"atom": "O207", "bonds_angstrom": {"Si153": 1.602, "Si168": 1.634}, "bond_angles_degrees": [135.4], "iao_charge": -0.92, "iao_charge_in_the_clean_stack": -0.87}, {"atom": "In34", "bonds_angstrom": {"O98": 2.003, "O78": 2.111, "O222": 2.131, "O183": 2.194, "O82": 2.205}, "iao_charge": 1.27, "iao_charge_in_the_clean_stack": 1.29}, {"atom": "O192", "bonds_angstrom": {"Si158": 1.606, "In36": 2.147, "In23": 2.326}, "bond_angles_degrees": [95.6, 99.8, 105.7], "iao_charge": -0.88, "iao_charge_in_the_clean_stack": -0.91}, {"atom": "Zn56", "bonds_angstrom": {"O76": 1.949, "O131": 1.963, "O86": 1.982, "O77": 2.113}, "bond_angles_degrees": [85.0, 85.6, 93.6, 113.3, 129.1, 135.5], "iao_charge": 1.53, "iao_charge_in_the_clean_stack": 1.52}], "distances_across_the_defect_angstrom": {"Si144–In33": 4.05, "In28–In33": 5.41, "Si144–In28": 5.48}, "new_bonds_angstrom": {"In28–O76": 2.19, "In28–O134": 2.16, "In28–O204": 2.28, "In28–O233": 2.28, "In36–O192": 2.15, "In40–O80": 2.44, "Zn56–O77": 2.11, "Zn59–O89": 2.1, "Zn59–O131": 2.05}, "broken_bonds_angstrom": {"In28–O113": 3.43, "In28–O207": 3.69, "In34–O192": 3.38, "Zn56–O233": 3.35, "Zn59–O86": 3.15, "Zn59–O109": 2.78}, "largest_move_of_a_host_atom_angstrom": {"within 5 Å": 2.84, "beyond": 1.07}, "localised_orbitals": [{"eV": 4.19, "spin": "both", "filling": 0.0, "share_on_the_near_atoms": 0.69, "largest_shares": {"Si144": 0.32, "O243": 0.07, "O184": 0.07, "O195": 0.06}}], "included_correction_for_periodic_images_eV": 0.41}], "passivated_in_HSE06": [{"charge": "0", "net_spin_moment_mu_B": 0, "atoms": [{"atom": "F246", "bonds_angstrom": {"In28": 2.062, "In33": 2.149}, "bond_angles_degrees": [137.6], "iao_charge": -0.54}, {"atom": "F247", "bonds_angstrom": {"Si144": 1.57}, "iao_charge": -0.53}, {"atom": "Si144", "bonds_angstrom": {"F247": 1.57, "O243": 1.586, "O184": 1.62, "O195": 1.624}, "bond_angles_degrees": [107.0, 107.3, 107.4, 108.4, 111.1, 115.7], "iao_charge": 1.91, "iao_charge_in_the_clean_stack": 1.8}, {"atom": "In28", "bonds_angstrom": {"O120": 2.035, "O180": 2.057, "F246": 2.062, "O113": 2.167, "O207": 2.187}, "iao_charge": 1.35, "iao_charge_in_the_clean_stack": 1.3}, {"atom": "In33", "bonds_angstrom": {"O106": 2.092, "O122": 2.119, "O79": 2.135, "O78": 2.148, "F246": 2.149, "O186": 2.341}, "iao_charge": 1.29, "iao_charge_in_the_clean_stack": 1.25}], "distances_across_the_defect_angstrom": {"In28–In33": 3.93, "Si144–In28": 4.12, "Si144–In33": 4.32}, "new_bonds_angstrom": {"In28–F246": 2.06, "In33–F246": 2.15, "Si144–F247": 1.57}, "largest_move_of_a_host_atom_angstrom": {"within 5 Å": 1.08, "beyond": 0.07}, "included_correction_for_periodic_images_eV": 0.0, "near_atoms_angstrom": {"O195": [-0.15, -0.56, 1.3], "Si144": [0.0, 1.04, 1.04], "F246": [-0.01, -1.14, -1.31], "O243": [1.29, 1.48, 0.24], "O184": [-1.29, 1.51, 0.18], "Si153": [-0.62, -2.0, 1.85], "In28": [-1.96, -1.79, -1.24], "F247": [0.03, 1.74, 2.45], "In33": [1.38, -0.42, -2.79], "O180": [-3.11, -0.25, -0.48], "O207": [-1.46, -2.79, 0.64], "O79": [2.8, 0.75, -1.71], "O118": [-2.77, 0.68, 2.1], "O78": [-0.08, 0.97, -3.55], "O186": [2.78, -2.12, -1.99], "O113": [-2.36, -1.17, -3.28], "O106": [0.69, -2.07, -3.87], "Si170": [-2.75, 1.12, 3.67], "Zn44": [1.6, -3.43, -2.88], "O194": [-1.69, 0.26, 4.51], "O120": [-2.74, -3.45, -2.12], "O122": [2.54, 0.35, -4.38], "O97": [-2.37, 2.66, 3.9]}}], "higher_forms_with_the_passivant": {"charge 0": {"r²SCAN": [{"eV_higher": 0.6, "net_spin_moment_mu_B": 0, "new_bonds_angstrom": {"In28–F247": 2.07, "In33–F247": 2.3, "Si144–F246": 1.63}}, {"eV_higher": 0.64, "net_spin_moment_mu_B": 0, "new_bonds_angstrom": {"In28–F246": 2.08, "In33–F246": 2.14, "O98–Si144": 1.67, "Si144–F247": 1.57, "Si151–O195": 1.87}, "broken_bonds_angstrom": {"Si144–O195": 3.37}}, {"eV_higher": 0.69, "net_spin_moment_mu_B": 0, "new_bonds_angstrom": {"In28–O195": 2.18, "In28–F246": 2.1, "In33–F246": 2.2, "O98–Si144": 1.67, "Si144–F247": 1.57}, "broken_bonds_angstrom": {"Ga17–O191": 2.48, "Zn48–O105": 2.92, "Si144–O195": 3.43}}]}}, "run_times": ["r²SCAN relaxation in our DFT code, 45 runs (244 to 246 atoms): 64 to 760 s each on 16 vCPUs (AMD EPYC, Intel Xeon).", "search of the defect's forms with the learned potential PET-MAD, 6 runs (244 to 246 atoms): 206 to 907 s each on 16 vCPUs (AMD EPYC, Intel Xeon).", "r²SCAN single point with a search for lower states in our DFT code, 7 runs (244 to 246 atoms): 119 to 534 s each on 16 vCPUs (AMD EPYC, Intel Xeon).", "r²SCAN rough single points on the proposed forms in our DFT code, 13 runs (244 to 246 atoms): 48 to 340 s each on 16 vCPUs (AMD EPYC, Intel Xeon).", "relaxations with a learned potential, and not DFT, 12 runs (244 to 246 atoms): 6 to 14 s each on one shared H100.", "HSE06 relaxation in our DFT code (245 atoms): 499 s on 16 vCPUs (AMD EPYC).", "HSE06 single point with a search for lower states in our DFT code, 7 runs (244 to 246 atoms): 36 to 60 s each on one H200.", "HSE06 relaxation in our DFT code, 7 runs (244 to 246 atoms): 16 to 36 s each on one H200.", "HISS single point with a search for lower states in our DFT code, 5 runs (244 to 246 atoms): 51 to 81 s each on one H200.", "TASK single point with a search for lower states in our DFT code, 4 runs (244 to 245 atoms): 170 to 334 s each on 16 vCPUs (AMD EPYC)."]}